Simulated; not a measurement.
{"formula": "GaNb3O9", "space_group": "Pmc2_1", "property": "surface energy and band edges", "of": {"face": "(0 0 1)", "terminations": ["O, with 2 O at 1.39 Å beneath it as cut", "GaO2, with 3 O at 1.42 Å beneath it as cut"]}, "method": {"name": "r²SCAN on a slab", "program": "dft"}, "notes": ["The cut isn't flat, but goes round some atoms.", "The cut breaks 7.1 Nb–O (2.26 to 2.28 Å) and 2.4 Ga–O (1.86 Å) bonds per nm², besides 2.4 Ga–O (2.55 Å) contacts, for the two new faces together.", "The slab's two sides differ, so its energy and stress are their means, and any pair of numbers is in the order of the terminations.", "The slab is bare and stoichiometric. A learned potential (PET-OMat) chose its cut.", "The remaining notes are on the crystal's structure and ground state.", "In a wide-gap oxide of Ti, V, Nb, Ta, Mo or W, the gap in r²SCAN is typically 0 to 15% below the measured edge of absorption, by our tests."], "caution": "Some of these results are doubtful; see the notes after them.", "values": {"mean_surface_energy_J_per_m2": null, "ionisation_energy_eV": null, "electron_affinity_eV": null}, "structure": {"cell": {"a": 8.649, "b": 4.851, "c": 7.482}, "sites": [["Ga", "2a", 0, 0.0274, 0], ["Nb", "2b", 0.5, 0.0114, 0.1856], ["Nb", "4c", 0.1914, 0.488, 0.7612], ["O", "2a", 0, 0.2435, 0.3108], ["O", "2a", 0, 0.2571, 0.6676], ["O", "2b", 0.5, 0.1556, 0.9682], ["O", "4c", 0.1582, 0.3023, 0.9905], ["O", "4c", 0.3234, 0.2374, 0.6535], ["O", "4c", 0.3394, 0.2557, 0.3012]], "relaxed_in": "r²SCAN", "starting_structure": "a calculated one from the Open Quantum Materials Database", "slab": {"atoms": 78, "thickness_A": 22.4, "surface_cell": {"a": 4.85, "b": 8.65, "gamma": 90.0}}}, "ground_state": {"method": "r²SCAN", "program": "dft", "energy_above_hull_meV_per_atom": 90, "magnetic_order": "none"}, "notes_on_the_results": {"notes": ["As cut, the slab has an electric field inside, from a polar cut or from charge that passes between its sides, and it wasn't relaxed. Another termination of this face needn't have one. Such a field tilts a slab's levels, and makes its energy depend on its thickness. So its figures are unreliable, and none is given as a value.", "The remaining notes are on the crystal's structure and ground state.", "The crystal's relaxation began in space group P2_1 with 26 atoms in the primitive cell, and ended within 0.03 Å of the higher symmetry of space group Pmc2_1."], "on_the_method": {"known_error": "None applies, since it gives no value."}}, "run_times": {"this_property": ["The learned potential PET-OMat, first guess at the structure, which DFT may not use (26 atoms): 11 s on 4 vCPUs (Intel Xeon).", "The learned potential PET-OMat, screening and relaxations of candidate slabs, 6 runs: from 3.3 min (at most 128 atoms, 1 face) to 9.0 min (at most 128 atoms, 12 faces) on 16 vCPUs, summing to 34 min.", "r²SCAN single point, 13 runs: from 16 s (104 atoms, 2 k-points, cell with vacuum) to 4.1 min (26 atoms, 720 k-points) on 16 vCPUs, summing to 20 min.", "r²SCAN single point, 2 runs (26 atoms): 25 s (60 k-points) and 33 s (50 k-points) on 4 vCPUs (AMD EPYC).", "r²SCAN single point, 4 runs (26 atoms): from 27 s (54 k-points) to 3.7 min (756 k-points) on 4 vCPUs, summing to 5.6 min.", "r²SCAN relaxation in a fixed cell, 5 runs (6 k-points, cell with vacuum): from 46 s (78 atoms, 6 steps) to 2.3 min (156 atoms, 9 steps) on 16 vCPUs (AMD EPYC), summing to 8.6 min.", "r²SCAN single point with band energies, 2 runs (bands at 14 k-points, cell with vacuum): 2.2 min (130 atoms, 9 k-points) and 2.9 min (156 atoms, 6 k-points) on 16 vCPUs (AMD EPYC).", "r²SCAN single point with band energies, 2 runs (26 atoms, bands at 1 k-point): 13 s (24 k-points) and 18 s (36 k-points) on 4 vCPUs (AMD EPYC).", "HSE06 single point with band energies (26 atoms, 24 k-points, bands at 5 k-points): 36 s on 16 vCPUs (AMD EPYC).", "HSE06 single point, 2 runs (cell with vacuum): 1.9 min (104 atoms, 2 k-points) and 2.1 min (78 atoms, 4 k-points) on 16 vCPUs (AMD EPYC).", "Together these used 20 vCPU-hours.", "These runs were for 6 cuts of its faces together."]}}